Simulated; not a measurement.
{"formula": "C10H5ClO3", "space_group": "P-1", "property": "band gap", "method": {"name": "HSE06, without phonons or spin–orbit coupling, but for the values that name the coupling", "program": "dft", "known_error": ""}, "notes": ["Coordinates of k are in the reciprocal axes of the conventional cell."], "structure": {"cell": {"a": 6.946, "b": 7.145, "c": 8.823, "alpha": 96.12, "beta": 106.09, "gamma": 103.16}, "sites": [["C", "2i", 0.0183, 0.1283, 0.3066], ["C", "2i", 0.0207, 0.6399, 0.3026], ["C", "2i", 0.0762, 0.2475, 0.4672], ["C", "2i", 0.075, 0.7478, 0.4572], ["C", "2i", 0.1821, 0.4711, 0.7721], ["C", "2i", 0.2028, 0.9699, 0.7618], ["C", "2i", 0.2818, 0.3561, 0.5465], ["C", "2i", 0.2838, 0.0956, 0.921], ["C", "2i", 0.3332, 0.4703, 0.6958], ["C", "2i", 0.336, 0.9498, 0.6775], ["H", "2i", 0.1703, 0.0934, 0.9871], ["H", "2i", 0.2237, 0.5583, 0.8901], ["H", "2i", 0.3966, 0.3468, 0.4863], ["H", "2i", 0.4902, 0.5601, 0.7571], ["H", "2i", 0.5023, 0.016, 0.7236], ["O", "2i", 0.1488, 0.1136, 0.2392], ["O", "2i", 0.2796, 0.8466, 0.5299], ["O", "2i", 0.4623, 0.1975, 0.9784], ["Cl", "2i", 0.2061, 0.6444, 0.2073]], "relaxed_in": "r²SCAN+rVV10", "starting_structure": "a measured one from the Crystallography Open Database"}, "values": {"band_gap_eV": 3.85, "gap_type": "indirect", "valence_top_at": "zone-boundary point k = (0, 0, 0.5)", "conduction_bottom_at": "Γ", "least_direct_gap_eV": 3.94, "least_direct_gap_at": "zone-boundary point k = (0, 0, 0.5)", "band_gap_with_spin_orbit_eV": 3.85}, "ground_state": {"method": "r²SCAN+rVV10", "program": "dft", "energy_above_hull_meV_per_atom": 315, "band_gap_eV": 2.68, "magnetic_order": "none"}, "notes_on_the_results": {"notes": ["Spin–orbit coupling doesn't change the gap in r²SCAN on this structure, and so is taken not to change HSE06's."]}, "run_times": {"this_property": ["HSE06 single point with band energies (38 atoms, 30 k-points, bands at 7 k-points): 38 s on 32 vCPUs (Intel Xeon).", "r²SCAN single point, 2 runs (38 atoms): 7 s (30 k-points) and 18 s (120 k-points) on 16 vCPUs (Intel Xeon).", "r²SCAN single point with band energies, 3 runs (38 atoms, 30 k-points): from 14 s (bands at 15 k-points) to 24 s (bands at 105 k-points) on 16 vCPUs (Intel Xeon), summing to 57 s.", "r²SCAN+SOC single point with band energies (38 atoms, 30 k-points, with a search for the band edges over many further k-points): 31 s on 16 vCPUs (Intel Xeon).", "Together these used 50 vCPU-minutes.", "Of these, the runs added for a study of the band edges with spin–orbit coupling (methods run: r²SCAN, r²SCAN+SOC) used 30 vCPU-minutes.", "A calculation may also rest on runs that weren't added for it."]}}